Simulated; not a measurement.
{"formula": "K2AuH", "space_group": "Cmcm", "property": "refractive index and optical absorption", "method": {"name": "r²SCAN+rVV10 by independent particles, moved to HSE06's gap, without excitons, local fields, phonons or spin–orbit coupling", "program": "dft", "known_error": "In our tests on 54 crystals with direct gaps over 1.2 eV, it missed the refractive index measured below the gap by 3% on average, while Abbe numbers were about a quarter too high, and absorption near the edge was often only half the measured."}, "notes": ["If p, d or f levels of Au form a band edge, spin–orbit coupling mixes them, which can brighten a weak or forbidden transition, though not one that parity forbids, and can shrink the spread between polarisations.", "Coordinates of k are in the reciprocal axes of the conventional cell."], "caution": "Some of these results are doubtful; see the notes after them.", "values": {"refractive_index_at_long_wavelengths": 2.36, "electronic_permittivity": 5.62, "refractive_index_at_589_nm": 2.8, "refractive_index_at_589_nm_by_polarisation": {"along a": 2.35, "along b": 2.91, "along c": 3.13}, "birefringence_at_long_wavelengths": 0.596, "birefringence_at_589_nm": 0.779, "abbe_number": null, "onset_of_direct_absorption_at_1_per_μm_eV": 1.73, "onset_above_band_gap_eV": 1.12, "onset_of_direct_absorption_at_10_per_μm_eV": 1.88, "direct_absorption_at_589_nm_per_μm": 12, "efficiency_of_an_ideal_solar_cell_0.5_μm_thick_by_direct_absorption_percent": 8.0}, "structure": {"cell": {"a": 4.325, "b": 23.187, "c": 4.471}, "sites": [["K", "4c", 0, 0.0763, 0.25], ["K", "4c", 0, 0.3094, 0.25], ["Au", "4c", 0, 0.4618, 0.25], ["H", "4c", 0, 0.1931, 0.25]], "relaxed_in": "r²SCAN+rVV10", "starting_structure": "a calculated one from the Alexandria database"}, "ground_state": {"method": "r²SCAN+rVV10", "program": "dft", "energy_above_hull_meV_per_atom": 41, "magnetic_order": "none"}, "notes_on_the_results": {"notes": ["Every transition is moved up by 0.04 eV, which makes the least direct gap 0.61 eV, as in HSE06. That is also its band gap.", "The transition across r²SCAN+rVV10's least direct gap, at a point near k = (0.51, 0, 0), is weak: its Kane energy 2|p|²/m is 0.05 eV, as a mean over polarisations (0.00 along a, 0.15 along b and 0.00 along c). The first transition at that point whose mean Kane energy is 1 eV or more lies 1.66 eV higher.", "Direct absorption that is under 1 per μm, but can still matter in a thick piece, begins at the least direct gap of 0.61 eV.", "Some polarisation reaches 1 per μm at 1.71 eV, and at 2.22 eV all of them do, a spread of 0.51 eV. By axis, it is first reached at 2.22 eV along a, 2.19 eV along b and 1.71 eV along c.", "Up to 8 eV, the mean ε₂, smoothed by 0.1 eV, has peaks of 8.3 at 2.9 eV and 4.0 at 5.3 eV.", "Light of 589 nm lies above the direct gap, so the index there is the real part of a complex one, which we haven't tested and which can change fast with the wavelength. The mean index doesn't rise from 656 nm to 486, where it is 2.97 and 2.85, so it has no Abbe number.", "The mean indices, the absorption, its onsets and the efficiency are from n and k averaged over the three principal polarisations, whose permittivities are the eigenvalues of the complex tensor. The electronic permittivity is the mean of those eigenvalues in the static limit, and so needn't be the mean index squared. At 589 nm the three polarisations have indices of 2.35, 2.91 and 3.13, and coefficients 4πk/λ of 0.17, 0.80 and 35 per μm. Where the polarisations differ much, a real film or powder can be far from their mean, depending on its grains' size and orientation.", "Sunlight (AM1.5G) offers 61.9 mA/cm² above the band gap of 0.61 eV, of which a film 500 nm thick on a mirror, with no reflection at its front, absorbs 27.2. With only the radiative loss of a perfect absorber with that gap, a film's efficiency would be 8.0%.", "Spin–orbit coupling, which is left out, widens the least direct gap by 0.06 eV, and may move the onsets by as much.", "The onsets share the error of HSE06's gap. In our tests on 27 semiconductors to which it gave under 1 eV, HSE06 missed the measured gap by 0.2 eV on average.", "The remaining notes are on the crystal's structure and ground state.", "At its size, the gap in r²SCAN+rVV10 is typically 20 to 40% too narrow, by our tests, and can be under half the real one."]}, "run_times": {"this_property": ["HSE06 single point with band energies (8 atoms, 100 k-points, bands at 3 k-points): 26 s on 16 vCPUs (Intel Xeon).", "r²SCAN+rVV10 single point with independent-particle optics (8 atoms, 160 k-points, 80-point k-mesh for the optics, 79 bands, k·p interpolation between the k-points): 53 s on 4 vCPUs (Intel Xeon).", "r²SCAN+rVV10 single point with independent-particle optics (8 atoms, 160 k-points, 1 k-point for the optics, 13 empty bands): 35 s on 4 vCPUs (Intel Xeon).", "Together these used 13 vCPU-minutes."]}}